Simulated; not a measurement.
{"material": "amorphous Ta₅₃Si₂₁Al₁₃Ti₁₃ oxide", "nominal_atomic_percent": {"Al": 4.06, "O": 68.75, "Si": 6.56, "Ta": 16.56, "Ti": 4.06}, "how_its_cells_were_made": "The learned potential PET-MAD-S 1.6 cooled 6 melts of about 97 atoms (starting temperature 3800 to 4500 K) at 84 to 98 K/ps, with its pressure corrected to DFT's, to 45% of their starting temperature, and then to 300 K in a few ps. VASP, in r²SCAN+rVV10 without spin, then relaxed each glass's atoms and volume at 0 K. Springs kept the hot anions from pairing. So fast a quench leaves more disorder than a real glass has, and the composition may really crystallise or unmix.", "cell": "Number 4 of 6. One cell's values scatter about the glass's.", "atoms_in_the_cell": {"Al": 4, "O": 68, "Si": 7, "Ta": 16, "Ti": 4}, "structure": {"method": "A learned potential's quench, last relaxed in r²SCAN+rVV10 by our DFT code.", "cubic_cell_side_angstrom": 10.839, "positions_angstrom": {"Al": [[7.51, 0.67, 1.75], [8.95, 3.36, 1.22], [4.98, 6.65, 9.69], [5.9, 2.72, 0.57]], "O": [[3.29, 1.81, 8.45], [7.55, 2.33, 1.11], [6.76, 6.21, 9.59], [10.19, 2.59, 0.1], [2.0, 2.91, 4.96], [6.6, 3.53, 9.78], [8.78, 6.69, 4.86], [9.92, 9.76, 6.0], [0.28, 4.72, 1.06], [0.72, 2.81, 7.47], [9.49, 0.69, 1.68], [5.65, 1.03, 1.54], [8.56, 7.78, 0.16], [5.34, 7.19, 3.8], [0.11, 7.22, 1.39], [10.03, 10.1, 8.79], [5.34, 7.21, 7.76], [6.54, 5.59, 6.33], [3.04, 6.5, 6.69], [3.72, 3.67, 6.92], [1.86, 3.36, 10.32], [10.66, 4.51, 9.2], [4.73, 4.95, 8.62], [10.83, 7.1, 6.49], [7.48, 10.14, 0.65], [10.65, 7.54, 9.53], [2.33, 4.33, 2.61], [3.82, 0.01, 10.66], [2.69, 6.93, 2.44], [4.77, 6.34, 0.61], [2.99, 0.38, 3.26], [1.46, 0.51, 6.07], [7.19, 5.45, 3.32], [5.09, 10.65, 4.44], [8.65, 8.81, 3.35], [1.45, 8.87, 7.7], [6.95, 10.06, 8.33], [5.44, 3.84, 1.88], [8.46, 4.77, 0.3], [1.05, 0.79, 10.09], [3.66, 8.85, 5.83], [5.96, 2.25, 7.16], [1.36, 9.57, 4.45], [8.8, 2.33, 7.41], [9.45, 3.0, 2.87], [4.56, 4.94, 4.78], [5.92, 8.49, 10.31], [3.09, 1.83, 1.37], [7.47, 0.39, 3.51], [10.09, 0.59, 4.27], [5.87, 1.16, 9.35], [4.25, 9.18, 1.87], [0.91, 1.83, 2.73], [8.32, 4.94, 8.32], [4.19, 9.79, 8.22], [10.02, 4.67, 5.97], [10.49, 9.55, 0.43], [8.53, 1.09, 9.63], [7.01, 8.68, 5.21], [6.67, 7.86, 1.9], [3.84, 1.06, 6.08], [8.51, 7.83, 7.64], [4.46, 2.46, 3.95], [3.37, 7.39, 9.36], [4.4, 2.84, 10.4], [6.83, 2.81, 4.55], [0.34, 5.98, 4.02], [7.3, 0.46, 6.08]], "Si": [[10.18, 1.57, 2.89], [0.36, 3.83, 10.56], [0.31, 10.51, 5.2], [7.2, 8.57, 0.53], [10.17, 7.99, 0.19], [10.22, 6.18, 5.34], [7.59, 4.82, 9.81]], "Ta": [[7.33, 7.37, 3.78], [1.12, 5.9, 2.34], [2.62, 2.59, 3.15], [9.87, 3.8, 7.6], [8.24, 10.04, 4.74], [10.08, 0.38, 10.46], [5.7, 1.39, 5.24], [5.87, 4.15, 3.65], [7.37, 1.03, 8.1], [4.52, 7.38, 2.11], [3.14, 10.38, 5.01], [10.35, 8.45, 7.89], [4.57, 5.47, 6.64], [2.33, 2.32, 6.68], [3.17, 8.2, 7.7], [2.74, 1.66, 10.29]], "Ti": [[4.9, 3.06, 8.62], [4.1, 0.16, 1.71], [7.16, 6.64, 7.69], [5.4, 10.14, 9.43]]}}, "density": {"method": "The volume that VASP's r²SCAN+rVV10 gave after the learned potential's quench.", "known_error": "It was 4% from the measured density (root mean square) in 45 oxide glasses and dense films.", "g_per_cm3": 5.84}, "thermal_conductivity": {"method": "Calculated by the harmonic theory of Allen and Feldman, in r²SCAN+rVV10 without spin, by our plane-wave PAW DFT code. That relaxed the cell's atoms again at its volume, to 0.003 eV/Å, and found its force constants by perturbation theory, at 500 eV and Γ. They were interpolated to 4×4×4 wavevectors, with the long-ranged forces of the Born charges. A mode's diffusivity sums its couplings to the others by the heat flux, and we gave that sum's delta function a Gaussian's standard deviation of 1.3 meV, which is four spacings of the lower half of the modes. The modes have Bose–Einstein statistics, and the structure is frozen at every temperature. Anharmonicity, the long free paths of sound waves, any electrons' heat and a film's interfaces are left out.", "known_error": "It usually reads low, and it failed its check on films. For about 55 bulk oxide glasses at room temperature, it gave a median 0.8 of the measured value, and 0.65 to 1.1 for eight in ten. About a quarter of those were measured as diffusivities, which we multiplied by our own heat capacities. For 19 oxide and nitride films the median was 0.8 too, but that range was 0.5 to 1.6, and it predicted the changes between one laboratory's films no better than assuming none. In–Zn and In–Ga–Zn oxides read 0.45 to 0.75, and no oxide of Hf or Zr could be checked. Other temperatures are nearly unchecked, and the cold values can be much lower still, as Si₃N₄'s was at 100 K.", "at_300_k_w_per_m_k": 0.777, "along_x_y_and_z_at_300_k_w_per_m_k": [0.832, 0.73, 0.768], "by_temperature_w_per_m_k": {"100 K": 0.387, "150 K": 0.532, "200 K": 0.638, "250 K": 0.717, "300 K": 0.777, "400 K": 0.857, "500 K": 0.906, "600 K": 0.937}}, "dielectric_response": {"method": "Perturbation theory in r²SCAN+rVV10 by our DFT code, on a shifted 2×2×2 mesh, with the ions' part from the harmonic modes at Γ. One soft mode can dominate that part in a cell.", "known_error": "These weren't themselves checked against measurements. In 356 oxide cells both constants were a median 2% above those of a method in VASP, whose static constant erred by about 25% against measured oxides. That one was 1.6 to 1.8 times too high for five of nine films with much La or Zr, and only 0.4 to 0.6 of the four highest measured constants, those of Nb₂O₅, SrTa₂O₆, LaLuO₃ and a bismuth borate.", "electronic_dielectric_constant": 3.86, "static_dielectric_constant": 14.0, "mean_born_charges_e": {"Al": 3.23, "O": -2.24, "Si": 3.74, "Ta": 5.97, "Ti": 4.47}}, "run_times": ["r²SCAN+rVV10 relaxation, perturbation theory with a field and Allen–Feldman sums in our DFT code (99 atoms): 485 s on 16 vCPUs (AMD EPYC)."]}